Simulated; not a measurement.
{"formula": "SrAlH5", "space_group": "Pbcm", "property": "infrared spectrum", "method": {"name": "r²SCAN, from the harmonic vibrations at Γ and the Born charges", "program": "dft", "known_error": "In our tests of r²SCAN on 200 measured infrared and Raman lines of 41 crystals, half of the frequencies were within 1.6% and nine in ten within 7%, soft ones worst, but no intensity was compared with a measurement."}, "notes": ["By symmetry, the optical modes are 12Ag + 13B1g + 9B2g + 8B3g, seen in Raman spectra alone; 8B1u + 12B2u + 11B3u, seen in infrared spectra alone; and 8Au, seen in neither.", "Only a few kinds of bond are examined in naming a mode's motion, so it may also stretch others.", "The lines are at their harmonic, transverse frequencies. Stability away from Γ wasn't calculated. Intensities are areas, averaged over directions and for a mole of the formula as it's written. A relative one has the largest as 100, and is null where symmetry forbids the line. Brackets give the direction of the field that is absorbed. Only the main shares of the kinetic energy are given.", "The remaining notes are on the crystal's structure and ground state.", "A real form can lie above another if it is made at high pressure or temperature. DFT can also misrank two forms, as r²SCAN puts rutile above anatase, and hcp Co above bcc.", "The gap in r²SCAN is typically 20 to 30% too narrow, by our tests."], "structure": {"cell": {"a": 4.633, "b": 12.482, "c": 5.023}, "sites": [["Sr", "4d", 0.2227, 0.0966, 0.25], ["Al", "4d", 0.2212, 0.8358, 0.25], ["H", "4c", 0.9527, 0.25, 0], ["H", "4d", 0.0993, 0.4077, 0.25], ["H", "4d", 0.4871, 0.2617, 0.25], ["H", "8e", 0.3185, 0.5785, 0.5022]], "relaxed_in": "r²SCAN", "starting_structure": "a measured one, of the deuterated compound, from the Crystallography Open Database"}, "values": {"infrared_active_lines": 31, "strongest_line_cm-1": 716, "its_intensity_km_per_mol": 2394, "total_intensity_km_per_mol": 13600, "highest_polar_longitudinal_frequency_cm-1": 1821, "lines": [{"frequency_cm-1": 68, "symmetry": "Au", "relative_intensity": null, "raman_active": false, "kinetic_energy": "Sr 93%"}, {"frequency_cm-1": 69, "symmetry": "Ag", "relative_intensity": null, "raman_active": true, "kinetic_energy": "Sr 78%, Al 20%"}, {"frequency_cm-1": 82, "symmetry": "B2u (∥ b)", "relative_intensity": 0, "raman_active": false, "kinetic_energy": "Sr 97%"}, {"frequency_cm-1": 88, "symmetry": "B2g", "relative_intensity": null, "raman_active": true, "kinetic_energy": "Sr 78%, Al 20%"}, {"frequency_cm-1": 98, "symmetry": "B1g", "relative_intensity": null, "raman_active": true, "kinetic_energy": "Sr 98%"}, {"frequency_cm-1": 103, "symmetry": "B3g", "relative_intensity": null, "raman_active": true, "kinetic_energy": "Sr 95%"}, {"frequency_cm-1": 107, "symmetry": "Ag", "relative_intensity": null, "raman_active": true, "kinetic_energy": "Sr 93%"}, {"frequency_cm-1": 113, "symmetry": "B1g", "relative_intensity": null, "raman_active": true, "kinetic_energy": "Sr 99%"}, {"frequency_cm-1": 138, "symmetry": "B3u (∥ a)", "relative_intensity": 0, "raman_active": false, "kinetic_energy": "Sr 98%"}, {"frequency_cm-1": 161, "symmetry": "B1u (∥ c)", "relative_intensity": 7, "raman_active": false, "kinetic_energy": "Al 60%, Sr 26%"}, {"frequency_cm-1": 162, "symmetry": "B2g", "relative_intensity": null, "raman_active": true, "kinetic_energy": "Al 62%, Sr 21%, H 16%"}, {"frequency_cm-1": 181, "symmetry": "B3u (∥ a)", "relative_intensity": 8, "raman_active": false, "kinetic_energy": "Al 62%, Sr 26%"}, {"frequency_cm-1": 186, "symmetry": "Ag", "relative_intensity": null, "raman_active": true, "kinetic_energy": "Al 65%, Sr 23%"}, {"frequency_cm-1": 189, "symmetry": "B2u (∥ b)", "relative_intensity": 6, "raman_active": false, "kinetic_energy": "Al 71%, Sr 16%"}, {"frequency_cm-1": 198, "symmetry": "B1g", "relative_intensity": null, "raman_active": true, "kinetic_energy": "Al 88%"}, {"frequency_cm-1": 241, "symmetry": "B1g", "relative_intensity": null, "raman_active": true, "kinetic_energy": "Al 91%"}, {"frequency_cm-1": 242, "symmetry": "B2u (∥ b)", "relative_intensity": 4, "raman_active": false, "kinetic_energy": "Al 79%"}, {"frequency_cm-1": 261, "symmetry": "Au", "relative_intensity": null, "raman_active": false, "kinetic_energy": "Al 79%"}, {"frequency_cm-1": 266, "symmetry": "B3g", "relative_intensity": null, "raman_active": true, "kinetic_energy": "Al 83%"}, {"frequency_cm-1": 297, "symmetry": "B3u (∥ a)", "relative_intensity": 0, "raman_active": false, "kinetic_energy": "Al 91%"}, {"frequency_cm-1": 310, "symmetry": "Ag", "relative_intensity": null, "raman_active": true, "kinetic_energy": "Al 87%"}, {"frequency_cm-1": 438, "symmetry": "B2g", "relative_intensity": null, "raman_active": true, "kinetic_energy": "H 88%"}, {"frequency_cm-1": 445, "symmetry": "B1u (∥ c)", "relative_intensity": 2, "raman_active": false, "kinetic_energy": "H 99%"}, {"frequency_cm-1": 456, "symmetry": "B1u (∥ c)", "relative_intensity": 33, "raman_active": false, "kinetic_energy": "H 89%"}, {"frequency_cm-1": 483, "symmetry": "B2g", "relative_intensity": null, "raman_active": true, "kinetic_energy": "H 100%"}, {"frequency_cm-1": 514, "symmetry": "Au", "relative_intensity": null, "raman_active": false, "kinetic_energy": "H 92%"}, {"frequency_cm-1": 517, "symmetry": "B3g", "relative_intensity": null, "raman_active": true, "kinetic_energy": "H 95%"}, {"frequency_cm-1": 579, "symmetry": "B1g", "relative_intensity": null, "raman_active": true, "kinetic_energy": "H 95%"}, {"frequency_cm-1": 596, "symmetry": "B2u (∥ b)", "relative_intensity": 57, "raman_active": false, "kinetic_energy": "H 88%"}, {"frequency_cm-1": 603, "symmetry": "Ag", "relative_intensity": null, "raman_active": true, "kinetic_energy": "H 98%"}, {"frequency_cm-1": 622, "symmetry": "B3u (∥ a)", "relative_intensity": 0, "raman_active": false, "kinetic_energy": "H 98%"}, {"frequency_cm-1": 636, "symmetry": "B2u (∥ b)", "relative_intensity": 20, "raman_active": false, "kinetic_energy": "H 98%"}, {"frequency_cm-1": 693, "symmetry": "B2g", "relative_intensity": null, "raman_active": true, "kinetic_energy": "H 97%"}, {"frequency_cm-1": 708, "symmetry": "Au", "relative_intensity": null, "raman_active": false, "kinetic_energy": "H 99%"}, {"frequency_cm-1": 713, "symmetry": "B1g", "relative_intensity": null, "raman_active": true, "kinetic_energy": "H 97%"}, {"frequency_cm-1": 714, "symmetry": "B3g", "relative_intensity": null, "raman_active": true, "kinetic_energy": "H 98%"}, {"frequency_cm-1": 716, "symmetry": "B1u (∥ c)", "relative_intensity": 100, "raman_active": false, "kinetic_energy": "H 97%"}, {"frequency_cm-1": 723, "symmetry": "Ag", "relative_intensity": null, "raman_active": true, "kinetic_energy": "H 92%"}, {"frequency_cm-1": 743, "symmetry": "B3u (∥ a)", "relative_intensity": 36, "raman_active": false, "kinetic_energy": "H 93%"}, {"frequency_cm-1": 802, "symmetry": "B2u (∥ b)", "relative_intensity": 21, "raman_active": false, "kinetic_energy": "H 98%"}, {"frequency_cm-1": 808, "symmetry": "B1u (∥ c)", "relative_intensity": 21, "raman_active": false, "kinetic_energy": "H 99%"}, {"frequency_cm-1": 814, "symmetry": "B3u (∥ a)", "relative_intensity": 48, "raman_active": false, "kinetic_energy": "H 94%"}, {"frequency_cm-1": 817, "symmetry": "B2g", "relative_intensity": null, "raman_active": true, "kinetic_energy": "H 99%"}, {"frequency_cm-1": 857, "symmetry": "Ag", "relative_intensity": null, "raman_active": true, "kinetic_energy": "H 96%"}, {"frequency_cm-1": 868, "symmetry": "B1g", "relative_intensity": null, "raman_active": true, "kinetic_energy": "H 98%"}, {"frequency_cm-1": 875, "symmetry": "Au", "relative_intensity": null, "raman_active": false, "kinetic_energy": "H 95%"}, {"frequency_cm-1": 888, "symmetry": "B3g", "relative_intensity": null, "raman_active": true, "kinetic_energy": "H 96%"}, {"frequency_cm-1": 892, "symmetry": "B2u (∥ b)", "relative_intensity": 42, "raman_active": false, "kinetic_energy": "H 94%"}, {"frequency_cm-1": 974, "symmetry": "Au", "relative_intensity": null, "raman_active": false, "kinetic_energy": "H 100%"}, {"frequency_cm-1": 993, "symmetry": "B3g", "relative_intensity": null, "raman_active": true, "kinetic_energy": "H 100%"}, {"frequency_cm-1": 1009, "symmetry": "B1u (∥ c)", "relative_intensity": 10, "raman_active": false, "kinetic_energy": "H 99%"}, {"frequency_cm-1": 1033, "symmetry": "B1g", "relative_intensity": null, "raman_active": true, "kinetic_energy": "H 99%"}, {"frequency_cm-1": 1037, "symmetry": "Ag", "relative_intensity": null, "raman_active": true, "kinetic_energy": "H 97%"}, {"frequency_cm-1": 1040, "symmetry": "B1g", "relative_intensity": null, "raman_active": true, "kinetic_energy": "H 97%"}, {"frequency_cm-1": 1043, "symmetry": "B2g", "relative_intensity": null, "raman_active": true, "kinetic_energy": "H 99%"}, {"frequency_cm-1": 1054, "symmetry": "B2u (∥ b)", "relative_intensity": 0, "raman_active": false, "kinetic_energy": "H 100%"}, {"frequency_cm-1": 1060, "symmetry": "Au", "relative_intensity": null, "raman_active": false, "kinetic_energy": "H 99%"}, {"frequency_cm-1": 1063, "symmetry": "B3u (∥ a)", "relative_intensity": 16, "raman_active": false, "kinetic_energy": "H 98%"}, {"frequency_cm-1": 1067, "symmetry": "Ag", "relative_intensity": null, "raman_active": true, "kinetic_energy": "H 99%"}, {"frequency_cm-1": 1073, "symmetry": "B3u (∥ a)", "relative_intensity": 4, "raman_active": false, "kinetic_energy": "H 97%"}, {"frequency_cm-1": 1074, "symmetry": "B3g", "relative_intensity": null, "raman_active": true, "kinetic_energy": "H 99%"}, {"frequency_cm-1": 1238, "symmetry": "B1u (∥ c)", "relative_intensity": 2, "raman_active": false, "kinetic_energy": "H 100%", "motion": "stretches Al–H"}, {"frequency_cm-1": 1252, "symmetry": "B2g", "relative_intensity": null, "raman_active": true, "kinetic_energy": "H 100%", "motion": "stretches Al–H"}, {"frequency_cm-1": 1294, "symmetry": "B1g", "relative_intensity": null, "raman_active": true, "kinetic_energy": "H 99%", "motion": "stretches Al–H"}, {"frequency_cm-1": 1320, "symmetry": "B2u (∥ b)", "relative_intensity": 6, "raman_active": false, "kinetic_energy": "H 100%", "motion": "stretches Al–H"}, {"frequency_cm-1": 1335, "symmetry": "Ag", "relative_intensity": null, "raman_active": true, "kinetic_energy": "H 99%", "motion": "stretches Al–H"}, {"frequency_cm-1": 1383, "symmetry": "B3u (∥ a)", "relative_intensity": 18, "raman_active": false, "kinetic_energy": "H 99%", "motion": "stretches Al–H"}, {"frequency_cm-1": 1460, "symmetry": "B2u (∥ b)", "relative_intensity": 12, "raman_active": false, "kinetic_energy": "H 99%", "motion": "stretches Al–H"}, {"frequency_cm-1": 1461, "symmetry": "Au", "relative_intensity": null, "raman_active": false, "kinetic_energy": "H 99%", "motion": "stretches Al–H"}, {"frequency_cm-1": 1468, "symmetry": "B1u (∥ c)", "relative_intensity": 35, "raman_active": false, "kinetic_energy": "H 98%", "motion": "stretches Al–H"}, {"frequency_cm-1": 1468, "symmetry": "B1g", "relative_intensity": null, "raman_active": true, "kinetic_energy": "H 99%", "motion": "stretches Al–H"}, {"frequency_cm-1": 1501, "symmetry": "B3g", "relative_intensity": null, "raman_active": true, "kinetic_energy": "H 98%", "motion": "stretches Al–H"}, {"frequency_cm-1": 1504, "symmetry": "B2g", "relative_intensity": null, "raman_active": true, "kinetic_energy": "H 98%", "motion": "stretches Al–H"}, {"frequency_cm-1": 1589, "symmetry": "B2u (∥ b)", "relative_intensity": 19, "raman_active": false, "kinetic_energy": "H 99%", "motion": "stretches Al–H"}, {"frequency_cm-1": 1600, "symmetry": "B3u (∥ a)", "relative_intensity": 0, "raman_active": false, "kinetic_energy": "H 98%", "motion": "stretches Al–H"}, {"frequency_cm-1": 1616, "symmetry": "Ag", "relative_intensity": null, "raman_active": true, "kinetic_energy": "H 98%", "motion": "stretches Al–H"}, {"frequency_cm-1": 1637, "symmetry": "B1g", "relative_intensity": null, "raman_active": true, "kinetic_energy": "H 98%", "motion": "stretches Al–H"}, {"frequency_cm-1": 1778, "symmetry": "B2u (∥ b)", "relative_intensity": 11, "raman_active": false, "kinetic_energy": "H 99%", "motion": "stretches Al–H"}, {"frequency_cm-1": 1782, "symmetry": "Ag", "relative_intensity": null, "raman_active": true, "kinetic_energy": "H 98%", "motion": "stretches Al–H"}, {"frequency_cm-1": 1784, "symmetry": "B3u (∥ a)", "relative_intensity": 25, "raman_active": false, "kinetic_energy": "H 98%", "motion": "stretches Al–H"}, {"frequency_cm-1": 1799, "symmetry": "B1g", "relative_intensity": null, "raman_active": true, "kinetic_energy": "H 98%", "motion": "stretches Al–H"}]}, "ground_state": {"method": "r²SCAN", "program": "dft", "energy_above_hull_meV_per_atom": 8, "magnetic_order": "none"}, "notes_on_the_results": {"notes": ["The Born charges, as means over directions and each element's atoms, are 2.42 for Sr, 2.19 for Al and −0.92 for H. A line's dipole needn't follow from the mean Born charges, since their principal values run from −1.42 to −0.71 for H.", "The remaining notes are on the crystal's structure and ground state.", "The crystal lies 8 meV per atom above another structure of this formula, one from the Materials Project in space group P2_12_12_1."]}, "run_times": {"this_property": ["r²SCAN DFPT Γ-point phonons, permittivity and Born charges with their ground state (28 atoms, 32 k-points, further k-points of its own for the field's response): 28 s on 16 vCPUs (AMD EPYC)."]}}